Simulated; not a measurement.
{"formula": "RbK2VBr6", "space_group": "R3", "property": "magnetic ground state among collinear orders", "method": {"name": "r²SCAN+U+rVV10 (U = 1 eV on V)", "program": "dft", "known_error": "On oxides and halides with a U in our tests, it told rightly whether a magnet has a net moment or is an antiferromagnet in 158 of 184, missed measured ordered moments by 0.3 μB on average, and gave an order to 10 of 11 that really have none. Its competing phases and elements may have used any of our builds. Put on one zero, their energies agreed within 0.13 meV per atom in nine of ten, but about one magnetic run in fifty ended in another state."}, "notes": ["The moments are spins alone, and a site's is that within a sphere whose radius is about 0.4 of its atom's shortest bond.", "In our tests on five chlorides and bromides, the gap in r²SCAN with a U was up to 1.5 eV too narrow."], "caution": "Some of these results are doubtful; see the notes after them.", "values": {"magnetic_order": "ferromagnetic", "kind_of_order_is_decided_in_this_method": false, "net_moment_μB_per_formula_unit": 2.0, "magnetisation_T": 0.067, "site_moments_μB": {"V": 1.86}, "list_of_orders": [{"order": "parallel spins", "energy_meV_per_magnetic_atom": 0}, {"order": "spins opposed in 1/3 of the V–V pairs at 7.84 Å", "energy_meV_per_magnetic_atom": 0.2}, {"order": "spins opposed in 2/3 of the V–V pairs at 7.84 Å", "energy_meV_per_magnetic_atom": 0.3}, {"order": "spins opposed in all of the V–V pairs at 7.84 Å", "energy_meV_per_magnetic_atom": 0.4}]}, "structure": {"cell": {"a": 7.964, "c": 19.042}, "sites": [["Rb", "3a", 0, 0, 0], ["K", "3a", 0, 0, 0.2175], ["K", "3a", 0, 0, 0.7252], ["V", "3a", 0, 0, 0.5063], ["Br", "9b", 0.0291, 0.7556, 0.5854], ["Br", "9b", 0.0879, 0.3807, 0.0987]], "relaxed_in": "r²SCAN+U+rVV10 (U = 1 eV on V)", "starting_structure": "a calculated one from the Alexandria database"}, "ground_state": {"method": "r²SCAN+U+rVV10", "program": "dft", "energy_above_hull_meV_per_atom": 60}, "notes_on_the_results": {"notes": ["By their coarse meshes of k-points, the list's energies can be several meV off.", "The magnetic order is undecided, since the lowest states are too close to rank with confidence. One of them has opposed spins and no net moment, and the values are for another. The spins lie 7.8 Å or more apart and hardly couple, so they would be paramagnetic at all but the lowest temperatures.", "This is the lowest state found from five collinear starts. The list's distances and energies, per V, are from rougher runs with fewer k-points, on the structure relaxed from parallel spins. With the full k-points, and relaxed only where that promised a gain, the best other state lies 0.2 meV per V higher. The gap depends on the order: in r²SCAN+U+rVV10 and on the same k-points, another state, with opposed spins and no net moment, has a gap that is 0.05 eV wider. The list leaves out the state without moments, which lies at +1969.", "The electrons with a U may settle in several states, and this is the lowest that a search found in this cell."]}}